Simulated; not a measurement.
{"formula": "Ta5Mo4Co", "space_group": "P4/mmm", "property": "Bader charges", "method": {"name": "r²SCAN, with Bader's analysis of the density", "program": "our DFT code", "known_error": "In our tests on over 100 crystals, our DFT code's and VASP's mean charges of an element differed by 0.01 e in the median, and by about 0.3 e at most, in perchlorates, where our DFT code's match a calculation with all the electrons."}, "notes": ["Sites are numbered by element in the order of the structure's list, and are given only where an element's atoms differ by 0.05 e or more.", "A Bader charge is not an oxidation state: in a salt it's usually smaller, and in an alloy it also counts how the atoms share the space.", "Our own script averages the atoms' charges, and gives any maximum of the density on a bond between two like atoms of a non-metal or metalloid to those atoms.", "Electrons between the atoms, as in an electride, count as an atom's unless the density has a maximum there.", "The values leave out spin–orbit coupling.", "The remaining notes are on the crystal's structure and ground state.", "r²SCAN puts the magnetic metals Cr, Fe and Co too low in energy beside many of their compounds, so one that has been made can seem unstable, most of all where that element is among its competing phases.", "A non-collinear magnetic order, of which none was calculated, may be lower.", "r²SCAN can give a metal moments that are too large, or that the real one lacks, and can choose the wrong order."], "caution": "The crystal's structure or ground state is in some doubt; see the notes after the results.", "values": {"mean_charges_e": {"Ta": 0.63, "Mo": -0.58, "Co": -0.87}, "charges_of_unlike_sites_e": {"Ta1": 0.56, "Ta2": 0.58, "Ta3": 0.72}, "mean_basin_volumes_Å3": {"Ta": 15.4, "Mo": 17.6, "Co": 15.1}}, "structure": {"cell": {"a": 3.203, "c": 15.828}, "sites": [["Ta", "1a", 0, 0, 0], ["Ta", "2g", 0, 0, 0.2044], ["Ta", "2g", 0, 0, 0.405], ["Mo", "2h", 0.5, 0.5, 0.1017], ["Mo", "2h", 0.5, 0.5, 0.3063], ["Co", "1d", 0.5, 0.5, 0.5]], "relaxed_in": "r²SCAN", "starting_structure": "a calculated one from the Alexandria database"}, "ground_state": {"method": "r²SCAN", "program": "our DFT code", "energy_above_hull_meV_per_atom": 19, "magnetic_order": "ferromagnetic", "kind_of_order_is_decided_in_this_method": false}, "notes_on_the_results": {"notes": ["The remaining notes are on the crystal's structure and ground state.", "The magnetic order is undecided, since the lowest states are too close to rank with confidence."]}, "run_times": {"this_property": ["Our DFT code, r²SCAN single point with Bader charges (10 atoms, 512 k-points, spin-polarised): 1.8 min on 4 vCPUs (AMD EPYC)."]}}